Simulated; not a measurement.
{"formula": "In4As3P", "space_group": "P-43m", "property": "large polarons", "method": {"name": "r²SCAN+rVV10, by Fröhlich's model and Feynman's solution of it, from the band masses, the Born charges and the vibrations at Γ, with the response to a field in r²SCAN", "program": "dft", "known_error": "In our tests on six simple semiconductors and halides, the electrons' coupling lay within 20% of the value that follows from measurements in five (listed by Devreese, arXiv:cond-mat/0004497) and was half of it in CuCl (whose measured phonon we took from memory), and holes, edges of d or f bands and compounds of Pb, Bi or Po weren't tested."}, "notes": ["Spin–orbit coupling is left out. Where an edge is made of the levels of In or As, other than s levels, it can change that carrier's mass severalfold, and the other values change with the mass.", "Masses are in electron masses, at the polar phonons' energy from each band edge, and α is the Fröhlich coupling. The model leaves out short-range forces, which can trap a carrier whatever its α."], "caution": "Some of these results are doubtful; see the notes after them.", "values": {"electron_frohlich_coupling": 0.053, "electron_polaron_binding_meV": 1.7, "electron_polaron_mass_m_e": 0.029, "hole_frohlich_coupling": 0.205, "hole_polaron_binding_meV": 6.6, "hole_polaron_mass_m_e": 0.45, "mean_longitudinal_polar_phonon_meV": 32}, "structure": {"cell": {"a": 6.032}, "sites": [["In", "4e", 0.246, 0.246, 0.246], ["As", "3c", 0, 0.5, 0.5], ["P", "1a", 0, 0, 0]], "relaxed_in": "r²SCAN+rVV10", "starting_structure": "an ordered model of a disordered alloy, made by putting other elements into a structure from the Materials Project or the Crystallography Open Database and relaxing it with the learned potential PET-OMat"}, "ground_state": {"method": "r²SCAN+rVV10", "program": "dft", "energy_above_hull_meV_per_atom": 3, "magnetic_order": "none"}, "notes_on_the_results": {"notes": ["ε∞ is 12.07 and ε₀ is 15.0, and 1/ε∞ − 1/ε₀, as a mean over directions, is 0.0160. The longitudinal polar modes that screen most lie between 29 and 39 meV.", "Electrons, at Γ: the conductivity mass is 0.029, and α uses ⟨√m⟩² = 0.026. Summed over the polar modes, α is 0.05, and with a mean phonon of 32 meV the length √(ħ/2mω) is 67.4 Å. The polaron is bound by 1.7 meV, and its mass is 0.029.", "Holes, at Γ: the conductivity mass is 0.44, and α uses ⟨√m⟩² = 0.39, over 3 bands. Summed over the polar modes, α is 0.20, and with a mean phonon of 32 meV the length √(ħ/2mω) is 17.4 Å. The polaron is bound by 6.6 meV, and its mass is 0.45. By direction and band, the masses run from about 0.024 to 2.3 or more, so one mass stands for them only roughly.", "Each band within 0.12 eV of an edge is calculated out to 0.4 Å⁻¹ from it, and interpolated smoothly between the calculated directions. The conductivity mass is from the carriers' mean squared speed in those bands, by Boltzmann's weights. Their kT is set to two fifths of the phonons' energy, so that a parabolic band's current would be carried at that energy.", "For the coupling and the range of masses, a band is taken as a parabola in each direction, which understates α and the polaron's mass where it flattens further out. Where it doesn't reach the phonons' energy, the parabola is fitted where it comes nearest to that, and is rough. In the coupling, a split-off band counts by its Boltzmann factor at 300 K, or is left out if it's over 0.04 eV away and flat in some direction. A polaron's mass is the conductivity mass times the factor that Feynman's whole solution gives for the ellipsoid that best fits its band.", "With so narrow a calculated gap, ε∞ and a light band's mass can be far off, and the polarons' values with them.", "The remaining notes are on the crystal's structure and ground state.", "In r²SCAN+rVV10, a gap as narrow as this crystal's is often half the real one, or less."]}, "run_times": {"this_property": ["r²SCAN+rVV10 finite-difference Γ-point phonons with their ground state (8 atoms, 256 k-points): 45 s on 16 vCPUs (AMD EPYC).", "r²SCAN DFPT permittivity and Born charges with their ground state (8 atoms, 256 k-points, 256-point k-mesh for the density and further k-points of its own for the field's response): 25 s on 16 vCPUs (AMD EPYC).", "r²SCAN+rVV10 single point with band energies (8 atoms, 5×5×5 k-mesh, bands at 49 k-points): 19 s on 4 vCPUs (AMD EPYC).", "Together these used 20 vCPU-minutes."]}}